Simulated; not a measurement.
{"formula": "MgWF6", "space_group": "R-3", "property": "lattice thermal conductivity", "of": {"temperature_K": 600}, "method": {"name": "the phonons' Boltzmann equation with three-phonon, four-phonon and isotope scattering but none by spins, and wave-like tunnelling between branches, on forces from r²SCAN+U", "program": "The DFT code, phono3py 4.13 and FourPhonon 1.3, with our own scripts for the force constants", "known_error": "Our test against measurement left out runs that failed such a check."}, "notes": ["The crystal is taken as perfectly ordered, and any mixing of its elements on one kind of site, as in a solid solution, would usually lower the conductivity, and greatly if their masses differ widely.", "The forces are those of the ferromagnetic state that was calculated, at 0 K. Heat that the spins carry is left out, and so is their scattering of phonons. That scattering would lower the lattice's part, above all where the spins are disordered. In our test at 300 K, MnF₂, MnO and MnTe, and NiO and Fe₂O₃ with a U, came out at 0.7 to 1.4 times their measured conductivities, but Cr₂O₃ at 3.4 times.", "Wavevectors q are in the reciprocal axes of the conventional cell.", "The values leave out spin–orbit coupling.", "The remaining notes are on the crystal's structure and ground state.", "The gap in r²SCAN+U may be too narrow, but a U on Mo or W can also open a gap in a crystal that is really a metal.", "The magnetic orders were compared without spin–orbit coupling, which is strong on W, and can change which is lowest.", "r²SCAN+U can choose the wrong magnetic order, or give one to a crystal that really has none."], "caution": "Some of these results are doubtful; see the notes after them.", "structure": {"cell": {"a": 5.142, "c": 14.021}, "sites": [["Mg", "3a", 0, 0, 0], ["W", "3b", 0, 0, 0.5], ["F", "18f", 0.003, 0.3874, 0.2512]], "relaxed_in": "r²SCAN+U (U = 3 eV on W)", "starting_structure": "a calculated one from the Materials Project"}, "values": {"conductivity_W_per_m_K": null}, "ground_state": {"method": "r²SCAN+U", "program": "dft", "energy_above_hull_meV_per_atom": 0, "magnetic_order": "ferromagnetic", "kind_of_order_is_decided_in_this_method": false}, "notes_on_the_results": {"notes": ["The conductivity isn't settled, since the fitted force constants miss the cubic forces by 30.1%, where the limit is 25%. That is a failure of the fit, which in a magnet or a metal can come of the electrons changing their state as the atoms move.", "Its phonons' widths are on average 9.8% of their frequencies, where we trust this perturbation theory only up to 8%. The solution itself came to 2.19 W/(m K), as a mean over directions. That and the figures below may be far off, and count as no values. In our tests, crystals that were too anharmonic mostly came out at 0.4 to 0.9 times their measured conductivities, but CuI at 4 times. The force constants were fitted to the forces in 170 randomly displaced supercells, with Born charges found by perturbation theory with PBEsol+U, on the crystal as relaxed in that, with a U of 6.2 eV on W.", "By direction, the solution came to 1.99 W/(m K) in the plane of a and b, and 2.60 along c.", "The heat capacity is 2.94 MJ/(m³ K). In displacements as large as classical thermal motion's, the cubic forces are 30% of the harmonic ones. The strongest bonds set that figure, which says little of a loosely held atom. Over all the modes, most of which carry little heat, the phonons' widths are on average 9.8% of their frequencies. Four-phonon collisions make 17% of the scattering of those that carry the heat.", "Half of the heat is carried by phonons below 65 cm⁻¹, and nine tenths below 213, in a spectrum that reaches 665 and whose widest gap runs from 288 to 355. Half is carried by free paths of over 4.5 nm, in modes that hold 2.9% of the heat capacity. Half is carried by phonons that are faster than 2.8 km/s, and half by those that live longer than 1.6 ps. These medians follow whichever modes still carry the heat, so more scattering can raise them.", "By frequency, in steps of 50 cm⁻¹ from zero, the shares of the heat are 34, 46, 5, 4, 3, 2, 0 and 1%, with 4% above 400. By branch, counted from the lowest at each wavevector, the first 6 carry 29, 29, 23, 1, 2 and 2%, and the other 18 together 14%.", "These are the 8 modes with the largest shares of the heat on this mesh of 1,089 wavevectors, each with its number of equivalent wavevectors, its frequency, speed and lifetime, and their joint share: branch 3 at q = (1/11, 0, 0), ×6, 25 cm⁻¹, 4.2 km/s, 7.7 ps, 3.0%; branch 2 at q = (1/11, 0, 0), ×6, 16 cm⁻¹, 3.2 km/s, 12 ps, 2.7%; branch 1 at q = (1/11, 0, 0), ×6, 14 cm⁻¹, 2.9 km/s, 14 ps, 2.6%; branch 3 at q = (0, 0, 1/3), ×2, 33 cm⁻¹, 4.1 km/s, 9.2 ps, 1.6%; branch 2 at q = (0, 1/11, 1/3), ×6, 23 cm⁻¹, 3.0 km/s, 7.8 ps, 1.6%; branch 3 at q = (1/11, 0, 1/3), ×6, 41 cm⁻¹, 3.9 km/s, 4.4 ps, 1.5%; branch 3 at q = (0, 1/11, 1/3), ×6, 47 cm⁻¹, 4.2 km/s, 2.7 ps, 1.0%; branch 2 at q = (1/11, 1/11, 1/3), ×6, 35 cm⁻¹, 3.7 km/s, 4.3 ps, 1.0%. The modes nearest Γ also stand for the longer waves that the mesh misses, so their shares, and those of the lowest frequencies, depend on the mesh. The four-phonon rates are sampled at random, so the lifetime and share of a mode that is scattered mostly that way can be far off.", "It would be 16% higher without four-phonon scattering, the same with one isotope of each element, and 1% lower by relaxation times, which treat every collision as resisting the flow. Tunnelling between modes gives 26% of it, or 0.58 W/(m K), which is left out of the shares of the heat above. Our own correction for the longest sound waves, which phono3py's mesh samples poorly, gives 5% of the conductivity. In grains of 100 nm, whose walls scatter every phonon, it is 2.06 W/(m K), or 94% as much. That includes 0.58 W/(m K) of tunnelling, which was calculated again with the walls' scattering added to the modes' widths. Of the heat in those grains, tunnelling aside, half is carried below 67 cm⁻¹ and nine tenths below 223, and the lowest three branches carry 80%. With tunnelling, the conductivity within such a grain is 1.88 W/(m K) along a, 1.88 along b and 2.42 along c. Tunnelling isn't calculated again for the mean values without four-phonon scattering and with one isotope of each element, but is held at 0.58 W/(m K).", "By the fitted force constants, the lowest optical mode at Γ is 108 cm⁻¹, with 100% of its kinetic energy on F; and the lowest mode of the waves that double the cell, at q = (0, 1/2, 1), is 56 cm⁻¹, with 65% of its kinetic energy on W and 27% on F. A mode can be low because its atoms are heavy, so these shares needn't show which atom is held most loosely.", "At 600 K its phonons are strongly damped. Heat then also shifts their frequencies, which is left out, and can change the value by a third or more.", "A separate calculation of its harmonic spectrum, by frozen waves, found no imaginary mode at its own wavevectors.", "The remaining notes are on the crystal's structure and ground state.", "The magnetic order is undecided, since the lowest states are too close to rank with confidence."]}, "run_times": {"this_property": ["Drawing of randomly displaced supercells: 1 s on 4 vCPUs (AMD EPYC).", "r²SCAN+U single point, 90 runs (spin-polarised): from 11 s (32 atoms, 12 k-points) to 80 s (40 atoms, 2×2×2 k-mesh) on 16 vCPUs, summing to 39 min.", "r²SCAN+U single point, 84 runs (spin-polarised): from 28 s (24 atoms, 12 k-points) to 3.4 min (40 atoms, 6 k-points) on 4 vCPUs (AMD EPYC), summing to 82 min.", "PBEsol+U single point, 5 runs (8 atoms, spin-polarised): from 5 s (98 k-points) to 11 s (7×7×7 k-mesh) on 4 vCPUs (AMD EPYC), summing to 33 s.", "PBEsol+U search for the lowest filling of the orbitals, 2 runs (8 atoms, 25 k-points, spin-polarised, light settings): 2 to 8 s each on 4 vCPUs (AMD EPYC).", "PBEsol+U relaxation (8 atoms, 98 k-points, spin-polarised, 8 steps): 16 s on 4 vCPUs (AMD EPYC).", "PBEsol+U single point with band energies, 2 runs (8 atoms, 7×7×7 k-mesh, spin-polarised): 11 s (bands at 28 k-points) and 14 s (bands at 91 k-points) on 4 vCPUs (AMD EPYC).", "PBEsol+U DFPT permittivity and Born charges with their ground state (8 atoms, 98 k-points, further k-points of its own for the field's response, spin-polarised): 20 s on 16 vCPUs (AMD EPYC).", "phono3py and FourPhonon, phonon Boltzmann transport with three-phonon scattering and randomly sampled four-phonon processes, after a fit of force constants to given forces (8 atoms, 1,089 three-phonon q-points): 2.9 min on 16 vCPUs (AMD EPYC).", "Together these used 17 vCPU-hours."]}}